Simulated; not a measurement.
{"formula": "La3OsO7", "space_group": "Cmcm", "property": "effective masses", "method": {"name": "r²SCAN without spin–orbit coupling or phonons, as the bare bands' conductivity masses, averaged over each edge's carriers at 300 K", "program": "The DFT code and BoltzTraP2 26.3.1", "known_error": "We have no test on magnets or on bands as narrow as its holes', whose masses depend strongly on the functional, and whose real carriers often hop as small polarons."}, "notes": ["A carrier's mass is the harmonic mean over directions.", "The distance to the next band is the least at one k-point, among the states within 0.1 eV of the edge.", "The masses are averaged over magnetic domains.", "Spin–orbit coupling on its heavy atoms can change the masses markedly.", "The moments are held in their order, which a real crystal may have lost at 300 K. Another order, even of nearly the same energy, can halve or double a heavy mass.", "The remaining notes are on the crystal's structure and ground state.", "With spin–orbit coupling a gap in r²SCAN is usually too narrow, so it needn't be nearer the real one than the gap without.", "The magnetic orders were compared without spin–orbit coupling, which is strong on Os, and can change which is lowest.", "r²SCAN can choose the wrong magnetic order, or give one to a crystal that really has none."], "caution": "Some of these results are doubtful; see the notes after them.", "values": {"electron_mass_mₑ": 1.3, "electron_masses_by_direction_mₑ": {"along c": 0.53, "along a": 4.3, "along b": 7.3}, "electron_density_of_states_mass_mₑ": 2.7, "effective_density_of_conduction_states_at_300_K_per_cm3": 1.1e+20, "distance_to_the_next_conduction_band_of_its_spin_eV": 0.0, "hole_mass_mₑ": 15, "hole_masses_by_direction_mₑ": {"along b": 12, "along a": 12, "along c": 30}, "hole_density_of_states_mass_mₑ": 12, "effective_density_of_valence_states_at_300_K_per_cm3": 1.1e+21, "distance_to_the_next_valence_band_of_its_spin_eV": 0.0}, "structure": {"cell": {"a": 11.211, "b": 7.509, "c": 7.636}, "sites": [["La", "4a", 0, 0, 0], ["La", "8g", 0.2235, 0.3105, 0.25], ["Os", "4b", 0, 0.5, 0], ["O", "4c", 0, 0.4299, 0.25], ["O", "8g", 0.1303, 0.0306, 0.25], ["O", "16h", 0.1235, 0.3168, 0.538]], "relaxed_in": "r²SCAN", "starting_structure": "a calculated one from the Materials Project"}, "ground_state": {"method": "r²SCAN", "program": "dft", "energy_above_hull_meV_per_atom": 0, "magnetic_order": "antiferromagnetic"}, "notes_on_the_results": {"notes": ["The gap of these bands, 1.24 eV, is well under HSE06's, 2.42, so their edges may be other states than the real ones, or have other shapes.", "The magnetic cell is twice as large as the crystal's primitive cell. That folds the bands, so the next band can be the same one, brought from another wavevector.", "The remaining notes are on the crystal's structure and ground state.", "The ground state's band edges weren't searched for again with spin–orbit coupling, so its gap with that may be too wide.", "Without a U, the gap in r²SCAN of a compound with moments on an open d shell can be several times too narrow."]}, "run_times": {"this_property": ["r²SCAN single point with band energies, 8 runs (44 atoms, 75 k-points, spin-polarised): from 33 s (bands at 1 k-point) to 4.3 min (bands at 160 k-points) on 16 vCPUs (AMD EPYC), summing to 24 min.", "BoltzTraP2, band interpolation and Boltzmann transport (44 atoms, 22 bands, 466 irreducible k-points): 10 s on 4 vCPUs (AMD EPYC).", "Together these used 6.5 vCPU-hours."]}}